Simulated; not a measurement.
{"formula": "Ca7H12At2", "space_group": "P-6", "property": "electric field gradients and quadrupole couplings", "method": {"name": "r²SCAN", "program": "dft", "known_error": "In our tests on 74 crystals, 83 quadrupole couplings of various elements lay typically 10% from the measured ones, and within 25% four times in five, though small ones can be far off."}, "notes": ["The gradients are for atoms at rest. Vzz is the tensor's principal value of largest size. A coupling is the size of eQVzz/h, for the isotope's tabulated quadrupole moment Q (Stone, IAEA, INDC(NDS)-0833, 2021). A site's number counts its element's sites in the structure's order.", "Spin–orbit coupling is left out, which can move the gradients at and beside At. In our tests it moved some heavy elements' by next to nothing, and Bi's in Bi₂Se₃ by over half.", "We haven't compared a gradient at At1 and At2 with measurement, so the known error doesn't cover it.", "Our tests had no ²H.", "The remaining notes are on the crystal's structure and ground state.", "Nearly all the compounds of At from which the hull is built are copies of like elements' compounds, so a missing competing phase is likelier than usual.", "Spin–orbit coupling, left out unless a result names it, is strong in At. In our r²SCAN tests it raised four astatides' formation energies by 0.2 eV per At atom, lowered KAtF₄'s by as much, and narrowed the astatides' gaps by up to 0.9 eV.", "The gap in r²SCAN is typically 20 to 30% too narrow, by our tests.", "With spin–orbit coupling a gap in r²SCAN is usually too narrow, so it needn't be nearer the real one than the gap without."], "values": {"sites": {"Ca1": {"Vzz_1e21_V_per_m2": 1.6, "asymmetry": 0.0, "Vzz_axis": "along c", "isotope": "43Ca", "quadrupole_coupling_size_MHz": 1.58, "highest_NQR_line_MHz": 0.338}, "Ca2": {"Vzz_1e21_V_per_m2": 1.64, "asymmetry": 0.39, "Vzz_axis": "at right angles to c", "isotope": "43Ca", "quadrupole_coupling_size_MHz": 1.61, "highest_NQR_line_MHz": 0.341}, "Ca3": {"Vzz_1e21_V_per_m2": -1.55, "asymmetry": 0.49, "Vzz_axis": "along c", "isotope": "43Ca", "quadrupole_coupling_size_MHz": 1.53, "highest_NQR_line_MHz": 0.32}, "H1": {"Vzz_1e21_V_per_m2": -0.082, "asymmetry": 0.31, "isotope": "2H", "quadrupole_coupling_size_MHz": 0.0056, "highest_NQR_line_MHz": 0.0047}, "H2": {"Vzz_1e21_V_per_m2": 0.079, "asymmetry": 0.59, "isotope": "2H", "quadrupole_coupling_size_MHz": 0.0054, "highest_NQR_line_MHz": 0.0049}, "H3": {"Vzz_1e21_V_per_m2": 0.179, "asymmetry": 0.37, "isotope": "2H", "quadrupole_coupling_size_MHz": 0.012, "highest_NQR_line_MHz": 0.01}, "H4": {"Vzz_1e21_V_per_m2": 0.056, "asymmetry": 0.76, "isotope": "2H", "quadrupole_coupling_size_MHz": 0.0039, "highest_NQR_line_MHz": 0.0036}, "At1": {"Vzz_1e21_V_per_m2": -19.2, "asymmetry": 0.0}, "At2": {"Vzz_1e21_V_per_m2": -11.8, "asymmetry": 0.0}}}, "structure": {"cell": {"a": 9.732, "c": 3.867}, "sites": [["Ca", "1a", 0, 0, 0], ["Ca", "3j", 0.3945, 0.077, 0], ["Ca", "3k", 0.0889, 0.7167, 0.5], ["H", "3j", 0.1214, 0.2661, 0], ["H", "3j", 0.4165, 0.3599, 0], ["H", "3k", 0.0482, 0.4334, 0.5], ["H", "3k", 0.2059, 0.1033, 0.5], ["At", "1c", "1/3", "2/3", 0], ["At", "1f", "2/3", "1/3", 0.5]], "relaxed_in": "r²SCAN", "starting_structure": "a guess, made by putting other elements into another crystal's structure, with its cell estimated from like compounds, by learned potentials and a fit to DFT's volumes"}, "ground_state": {"method": "r²SCAN", "program": "dft", "energy_above_hull_meV_per_atom": 69, "magnetic_order": "none"}, "run_times": {"this_property": ["r²SCAN single point with electric field gradients (21 atoms, 160 k-points): 48 s on 4 vCPUs (Intel Xeon)."]}}